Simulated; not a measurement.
{"formula": "Hf5Zn4Al", "space_group": "P4/mmm", "property": "electric field gradients and quadrupole couplings", "method": {"name": "r²SCAN", "program": "dft", "known_error": "In our tests on 74 crystals, 83 quadrupole couplings of various elements lay typically 10% from the measured ones, and within 25% four times in five, though small ones can be far off."}, "notes": ["The gradients are for atoms at rest. Vzz is the tensor's principal value of largest size. A coupling is the size of eQVzz/h, for the isotope's tabulated quadrupole moment Q (Stone, IAEA, INDC(NDS)-0833, 2021). A site's number counts its element's sites in the structure's order.", "Spin–orbit coupling is left out, which can move the gradients at and beside Hf. In our tests it moved some heavy elements' by next to nothing, and Bi's in Bi₂Se₃ by over half."], "structure": {"cell": {"a": 3.241, "c": 16.982}, "sites": [["Hf", "1a", 0, 0, 0], ["Hf", "2g", 0, 0, 0.1964], ["Hf", "2g", 0, 0, 0.3946], ["Zn", "2h", 0.5, 0.5, 0.0979], ["Zn", "2h", 0.5, 0.5, 0.2931], ["Al", "1d", 0.5, 0.5, 0.5]], "relaxed_in": "r²SCAN", "starting_structure": "a calculated one from the Alexandria database"}, "values": {"sites": {"Hf1": {"Vzz_1e21_V_per_m2": 1.69, "asymmetry": 0.0, "isotope": "177Hf", "quadrupole_coupling_size_MHz": 137, "highest_NQR_line_MHz": 29.4}, "Hf2": {"Vzz_1e21_V_per_m2": 2.45, "asymmetry": 0.0, "isotope": "177Hf", "quadrupole_coupling_size_MHz": 199, "highest_NQR_line_MHz": 42.7}, "Hf3": {"Vzz_1e21_V_per_m2": 3.19, "asymmetry": 0.0, "isotope": "177Hf", "quadrupole_coupling_size_MHz": 260, "highest_NQR_line_MHz": 55.7}, "Zn1": {"Vzz_1e21_V_per_m2": 0.38, "asymmetry": 0.0, "isotope": "67Zn", "quadrupole_coupling_size_MHz": 1.12, "highest_NQR_line_MHz": 0.336}, "Zn2": {"Vzz_1e21_V_per_m2": 0.68, "asymmetry": 0.0, "isotope": "67Zn", "quadrupole_coupling_size_MHz": 2.0, "highest_NQR_line_MHz": 0.6}, "Al": {"Vzz_1e21_V_per_m2": -1.56, "asymmetry": 0.0, "Vzz_axis": "along c", "isotope": "27Al", "quadrupole_coupling_size_MHz": 5.52, "highest_NQR_line_MHz": 1.66}}}, "ground_state": {"method": "r²SCAN", "program": "dft", "energy_above_hull_meV_per_atom": 55, "magnetic_order": "none"}, "notes_on_the_results": {"notes": ["By Löwdin's projections, Al's p orbital along the axis of Vzz holds 0.93 electrons, and the two across it 0.78 each on average. These counts move charge from anions to cations, so they compare only between sites with like neighbours, and to about 0.03 electron. In our tests an imbalance of under 0.2 electron followed the gradient poorly.", "At Hf1, Hf2, Hf3, Zn1 and Zn2, a coarser mesh of k-points may change the gradient by up to a quarter, or by 0.04 × 10²¹ V/m² where it is small."]}, "run_times": {"this_property": ["r²SCAN single point with electric field gradients, 2 runs (10 atoms): 14 s (2,352 k-points) and 27 s (1,176 k-points) on 16 vCPUs.", "r²SCAN single point (10 atoms, 484 k-points): 67 s on 4 vCPUs (Intel Xeon).", "Together these used 15 vCPU-minutes."]}}